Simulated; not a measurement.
{"formula": "Sr3Rh7Ga2", "space_group": "R-3m", "property": "relaxed structure and formation energy", "method": {"name": "r²SCAN", "program": "dft", "known_error": "On alloys and other crystals with few anions or none in our tests, it missed measured formation enthalpies by 0.05 eV per atom and volumes by 1.5% on average. Its competing phases and elements may have used any of our builds. Put on one zero, their energies agreed within 0.13 meV per atom in nine of ten, but about one magnetic run in fifty ended in another state."}, "notes": ["A learned potential took the relaxation's first steps, and DFT finished it. No distortion of lower symmetry was looked for, except any that an order of spins or orbitals brings, so the crystal may be unstable against one.", "The hull is built from a list of measured and predicted phases of these elements, in the same method. Most of those were relaxed by a learned potential and then loosely by DFT, which in a few left the potential's cell as it was.", "In our tests the cohesive energies of 22 transition metals missed by 0.4 eV per atom on average, and a compound carries its elements' errors in proportion.", "The states at the Fermi level are averaged over about 0.1 eV.", "A label such as Sr1 counts that element's sites, in the structure's order.", "The formation energy is relative to fcc Sr (ferromagnetic in r²SCAN, unlike the real metal; the moments lower that metal by about 8 meV per Sr atom), fcc Rh and α-Ga.", "Our list of phases has no other structure of this formula, so none was compared."], "structure": {"cell": {"a": 5.547, "c": 24.59}, "sites": [["Sr", "3a", 0, 0, 0], ["Sr", "6c", 0, 0, 0.14], ["Rh", "3b", 0, 0, 0.5], ["Rh", "18h", 0.166, 0.834, 0.2538], ["Ga", "6c", 0, 0, 0.3346]], "relaxed_in": "r²SCAN", "before_relaxation": {"source": "a calculated one from the Alexandria database", "space_group": "R-3m", "cell": {"a": 5.583, "c": 24.958}, "sites": [["Sr", "3a", 0, 0, 0], ["Sr", "6c", 0, 0, 0.1403], ["Rh", "3b", 0, 0, 0.5], ["Rh", "18h", 0.1659, 0.8341, 0.2538], ["Ga", "6c", 0, 0, 0.3345]]}}, "values": {"formation_energy_eV_per_atom": -0.501, "energy_above_hull_meV_per_atom": 0, "cohesive_energy_eV_per_atom": 4.6, "band_gap_eV": 0.0, "states_at_fermi_level_per_eV_per_atom": 0.35, "unenhanced_sommerfeld_coefficient_mJ_per_K2_per_mol_of_atoms": 0.84, "density_g_per_cm3": 8.53, "volume_Å3_per_atom": 18.2, "magnetic_order": "none", "dimensions_of_bonding": 3, "is_polar": false, "nearest_neighbours_Å": {"Rh–Ga": 2.51, "Rh–Rh": 2.68, "Sr–Rh": 3.15, "Sr–Ga": 3.2}, "neighbours": {"Sr1": "6 Ga at 3.20 Å, 12 Rh at 3.39 Å and 2 Sr at 3.44 Å", "Sr2": "12 Rh (6 at 3.15, 3 at 3.22 and 3 at 3.27 Å) and 4 Sr (1 at 3.44 and 3 at 3.46 Å)", "Rh1": "6 Rh at 2.68 Å and 6 Sr at 3.27 Å [icosahedron]", "Rh2": "2 Ga at 2.51 and 2.55 Å, 5 Rh (1 at 2.68, 2 at 2.76 and 2 at 2.79 Å) and 5 Sr (2 at 3.15, 1 at 3.22 and 2 at 3.39 Å) [icosahedron]", "Ga": "6 Rh (3 at 2.51 and 3 at 2.55 Å), 3 Sr at 3.20 Å and 3 Ga at 3.20 Å"}, "lowest_mixture_of_other_formulas": [{"formula": "SrRh2", "space_group": "Fd-3m", "share_of_atoms": 0.5, "formation_energy_eV_per_atom": -0.278, "structure_is_from": "the Materials Project"}, {"formula": "SrRh3Ga2", "space_group": "P6/mmm", "share_of_atoms": 0.5, "formation_energy_eV_per_atom": -0.7, "structure_is_from": "OQMD"}], "energy_above_that_mixture_meV_per_atom": -12}, "notes_on_the_results": {"notes": ["The relaxed crystal is itself among the listed phases, one from Alexandria.", "No lower state came from starting with parallel or opposed spins."]}, "run_times": {"relaxation_and_ground_state": ["The learned potential PET-MAD, first guess at the structure, which DFT may not use (12 atoms): 17 s on 4 vCPUs (AMD EPYC).", "r²SCAN single point, 7 runs (12 atoms): from 10 s (49 k-points, spin-polarised) to 25 s (450 k-points) on 4 vCPUs (AMD EPYC), summing to 2.1 min.", "r²SCAN single point, 3 runs (24 atoms, spin-polarised, light settings): from 16 s (98 k-points) to 34 s (100 k-points) on 16 vCPUs, summing to 79 s.", "r²SCAN relaxation (12 atoms, 196 k-points, 5 steps): 11 s on 16 vCPUs (AMD EPYC).", "r²SCAN single point with band energies (12 atoms, 196 k-points, bands at 150 k-points): 13 s on 16 vCPUs (AMD EPYC).", "Together these used 37 vCPU-minutes."]}}